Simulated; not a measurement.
{"formula": "Ba3InRhO6", "space_group": "R-3c", "property": "electronic permittivity and Born charges", "method": {"name": "HSE06 perturbation theory, with the ions held, on the structure from r²SCAN", "program": "dft", "known_error": "In our tests of HSE06 on 19 crystals without moments, the electronic permittivity was typically 2% from the measured one, and at worst 35% too low."}, "notes": ["The indices and the reflectance, at normal incidence, hold well below the gap and above the vibrations, and the polarisability is by Clausius and Mossotti's relation. A single permittivity is a mean over directions, and the single index and the reflectance follow from the mean electronic permittivity. The principal indices are listed lowest first, and the birefringence is their spread.", "Tensors have x along a and y in the plane of a and b, and a Born tensor is that of the atom at its site's listed position, with a row for each direction of the field.", "The structure's stability wasn't tested in HSE06.", "The remaining notes are on the crystal's structure and ground state.", "The gap of an oxide of Zn, Cd, In or tetravalent Sn in r²SCAN is often half the real one."], "values": {"electronic_permittivity": 4.46, "refractive_index": 2.11, "principal_refractive_indices": [2.054, 2.054, 2.225], "birefringence": 0.17, "reflectance_below_the_gap": 0.128, "electronic_polarisability_Å3_per_formula_unit": 22.2, "electronic_permittivity_tensor": [[4.22, 0, 0], [0, 4.22, 0], [0, 0, 4.95]], "born_charges_e": [{"site": "Ba", "mean": 2.87, "tensor": [[2.96, 0, 0], [0, 3.22, 0.36], [0, 0.3, 2.42]]}, {"site": "In", "mean": 3.04, "tensor": [[2.19, 0, 0], [0, 2.19, 0], [0, 0, 4.75]]}, {"site": "Rh", "mean": 1.84, "tensor": [[1.37, 0.03, 0], [-0.03, 1.37, 0], [0, 0, 2.76]]}, {"site": "O", "mean": -2.25, "tensor": [[-1.88, 0.42, -0.19], [0.35, -2.4, 0.36], [-0.22, 0.41, -2.46]]}]}, "structure": {"cell": {"a": 10.16, "c": 11.635}, "sites": [["Ba", "18e", 0.3678, 0, 0.25], ["In", "6a", 0, 0, 0.25], ["Rh", "6b", 0, 0, 0], ["O", "36f", 0.018, 0.1647, 0.3843]], "relaxed_in": "r²SCAN", "starting_structure": "a guess, made by putting other elements into another crystal's structure, and relaxing or resizing it with learned potentials"}, "ground_state": {"method": "r²SCAN", "program": "dft", "energy_above_hull_meV_per_atom": 0, "magnetic_order": "none"}, "run_times": {"this_property": ["HSE06 single point (22 atoms, 3×3×3 k-mesh): 22 s on 16 vCPUs (Intel Xeon).", "HSE06 DFPT permittivity and Born charges with their ground state (22 atoms, 3×3×3 k-mesh, further k-points of its own for the field's response): 93 s on 32 vCPUs (AMD EPYC).", "Together these used 55 vCPU-minutes."]}}